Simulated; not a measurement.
{"formula": "Ag2Al2SeS3", "space_group": "C2", "property": "surface energy and band edges", "of": {"face": "(0 0 1)", "terminations": ["S, with Al at 0.43 Å beneath it as cut", "Ag, with Se at 0.66 Å beneath it as cut"]}, "method": {"name": "r²SCAN on a slab, with HSE06 for the band edges that are marked so", "program": "dft", "known_error": "In our tests on ten faces, ionisation energies were on average 0.4 eV off in HSE06 and 0.8 in r²SCAN, and up to 1.1 and 1.7 too low (MgO), and seven faces' affinities 0.3 and 0.4 eV off on average, and up to 0.9 and 1.2; the surface energy is untested."}, "notes": ["The band edges are the crystal's own, and leave out the face's states in the gap, which either side may hold.", "The cut breaks 8.8 Ag–S (2.56 to 2.57 Å) and 2.9 Al–Se (2.38 Å) bonds per nm², for the two new faces together.", "The slab's two sides differ, so its energy and stress are their means, and any pair of numbers is in the order of the terminations.", "The slab is bare and stoichiometric. A learned potential (PET-OMat) chose its cut and starting positions, from which r²SCAN relaxed it, with its middle held. A reconstruction may have been missed.", "The remaining notes are on the crystal's structure and ground state.", "r²SCAN puts Cu's and Ag's filled d levels too high, so such a compound's gap is typically 0.6 to 1.1 eV too narrow, and can close."], "caution": "Some of these results are doubtful; see the notes after them.", "structure": {"cell": {"a": 11.923, "b": 5.751, "c": 5.847, "beta": 118.53}, "sites": [["Ag", "4c", 0.1339, 0, 0.871], ["Al", "4c", 0.127, 0.5177, 0.3822], ["Se", "2a", 0, 0.2957, 0], ["S", "2b", 0, 0.7198, 0.5], ["S", "4c", 0.2508, 0.267, 0.7026]], "relaxed_in": "r²SCAN", "starting_structure": "a calculated one from the Open Quantum Materials Database", "slab": {"atoms": 32, "thickness_A": 20.6, "surface_cell": {"a": 5.75, "b": 6.62, "gamma": 64.2}}}, "values": {"mean_surface_energy_J_per_m2": 0.47, "ionisation_energy_eV": [6.38, 5.99], "electron_affinity_eV": [4.07, 3.68], "ionisation_energy_hse06_eV": [6.86, 6.43], "electron_affinity_hse06_eV": [3.94, 3.51], "filled_surface_states_above_valence_top_eV": 0.14, "mean_tensile_surface_stress_averaged_over_directions_N_per_m": 0.0, "outer_atoms_move_out_from_slab_middle_A": [{"S": -0.05}, {"Ag": -0.87}]}, "ground_state": {"method": "r²SCAN", "program": "dft", "energy_above_hull_meV_per_atom": 3, "magnetic_order": "none"}, "notes_on_the_results": {"notes": ["Relaxing moves Ag atoms by up to 1.1 Å, so the values are of a face that has rearranged, and may no longer end as it was cut."]}, "run_times": {"this_property": ["The learned potential PET-OMat, first guess at the structure, which DFT may not use (8 atoms): 9 s on 4 vCPUs (AMD EPYC).", "The learned potential PET-OMat, screening and relaxations of candidate slabs, 3 runs (at most 128 atoms): from 70 s (1 face) to 6.8 min (15 faces) on 16 vCPUs (AMD EPYC), summing to 9.6 min.", "r²SCAN single point, 12 runs (cell with vacuum): from 15 s (24 atoms, 16 k-points) to 27 s (32 atoms, 16 k-points) on 16 vCPUs (AMD EPYC), summing to 4.0 min.", "r²SCAN single point, 7 runs: from 9 s (8 atoms, 80 k-points) to 26 s (24 atoms, 6 k-points, cell with vacuum) on 4 vCPUs (AMD EPYC), summing to 2.0 min.", "r²SCAN relaxation in a fixed cell, 8 runs (9 k-points, cell with vacuum, 5 steps): from 18 s (24 atoms) to 27 s (32 atoms) on 16 vCPUs (AMD EPYC), summing to 3.0 min.", "r²SCAN single point with band energies, 4 runs (32 atoms, bands at 29 k-points, cell with vacuum): from 51 s (12 k-points) to 80 s (16 k-points) on 16 vCPUs (AMD EPYC), summing to 3.9 min.", "r²SCAN single point with band energies, 2 runs (8 atoms, bands at 1 k-point): 8 s (60 k-points) and 8 s (48 k-points) on 4 vCPUs (AMD EPYC).", "HSE06 single point with band energies (8 atoms, 60 k-points, bands at 3 k-points): 25 s on 16 vCPUs (AMD EPYC).", "HSE06 single point, 4 runs (24 atoms, 6 k-points, cell with vacuum): 2.9 to 3.4 min each on 16 vCPUs (AMD EPYC), summing to 13 min.", "Together these used 9.1 vCPU-hours.", "These runs were for 4 cuts of its faces together."]}}